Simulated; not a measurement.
{"formula": "BaSrTiS4", "space_group": "P2_1/m", "property": "point defect", "of": {"defect": "S vacancy", "site": ["S", "2e", 0.9188, 0.25, 0.6399]}, "method": {"name": "DD-RSH-CAM supercell at one k-point, with the atoms held where r²SCAN+rVV10 left them after a search in PBEsol, and corrected for its size", "program": "VASP 6.6.1, with our DFT code for the band gap and the permittivities, and pydefect 0.10.1 for the correction", "known_error": "Seven anion vacancies' levels were 0.2 eV from measured ones on average."}, "notes": ["VASP then ran DD-RSH-CAM on three of the defect's structures and on the perfect cell, with the atoms held. Those are the states that were stable in r²SCAN or might become so, and the hybrid hasn't tested any other charge. The valence-band top is the perfect cell's highest level, moved by r²SCAN's step from its k-point to the true top, and the gap of 3.8 eV is DD-RSH-CAM's by our DFT code. DD-RSH-CAM's share of exact exchange falls from 100% at short range to 20% at long range, which is the inverse of the crystal's electronic permittivity, and is half way between at 0.4 Å. Where a band edge is made of d levels whose shell isn't full, DD-RSH-CAM's gap can be far too wide: by 1 to 3 eV in the monoxides from MnO to NiO (Liu et al., 2020, J. Phys.: Condens. Matter 32, 015502). In our tests it is 0.7 eV too wide in TiO₂, whose shell is empty, and in LiCoO₂, whose cobalt has no moment, it is 6.5 eV where HSE06 gives 4.2.", "The remaining notes are on the crystal's structure and ground state.", "The gap in r²SCAN+rVV10 is typically 20 to 30% too narrow, by our tests."], "caution": "Some of these results are doubtful; see the notes after them.", "structure": {"cell": {"a": 6.799, "b": 6.709, "c": 8.652, "beta": 108.51}, "sites": [["Ba", "2e", 0.2219, 0.25, 0.4296], ["Sr", "2e", 0.2805, 0.25, 0.9515], ["Ti", "2e", 0.7203, 0.25, 0.8062], ["S", "2e", 0.902, 0.25, 0.0715], ["S", "2e", 0.9188, 0.25, 0.6399], ["S", "4f", 0.503, 0.0059, 0.2508]], "relaxed_in": "r²SCAN+rVV10", "starting_structure": "a calculated one from the Alexandria database"}, "values": {"host_band_gap_eV": 3.83, "stable_charges": [2, 1, 0], "further_charges_may_be_stable": true, "transition_levels": [{"charges": "+2/+1", "above_valence_band_eV": 2.34, "below_conduction_band_eV": 1.49}, {"charges": "+1/0", "above_valence_band_eV": null, "below_conduction_band_eV": null}]}, "ground_state": {"method": "r²SCAN+rVV10", "program": "our DFT code", "energy_above_hull_meV_per_atom": 20, "magnetic_order": "none"}, "notes_on_the_results": {"notes": ["Charges from +2 to 0 were calculated, in a supercell of 56 atoms whose images lie 11.3 Å apart. There, at one mean-value k-point, away from Γ, VASP relaxed eight defect structures with PBEsol, and then, with r²SCAN+rVV10, the best at each charge that the defect held. A relaxation stops, often at its first step in the second functional, once it is predicted to gain under 4 meV more in the first or 8 meV in the second, and that gain is counted. One that runs out of steps may have up to 50 meV left. The size correction (after Kumagai and Oba) uses a static permittivity taken as 9 to 74 by axis. In our DFT code's perturbation theory with r²SCAN a polar vibration is too near zero in frequency to fix the permittivity, and that vibration is taken as real and very soft. Of three sites it is on the one that is lowest at a charge of +2, by 0.60 and 0.63 eV in PBEsol. Its other charges were started only there, and on another site its levels may differ.", "As the Fermi level rises through the gap, the defect's charge goes from +2 to +1, then 0. (+2/+1) lies 2.34 eV above the valence-band top and 1.49 eV below the conduction-band bottom. (+1/0) isn't settled: at a charge of 0, a further electron may well be held like the one before it, but this method can't show by how much. It isn't known whether the defect can turn negative.", "Counting from the valence-band top, the study from r²SCAN+rVV10's energies, in HSE06's gap of 3.1 eV, has (+2/+1) at 2.30 eV; (+1/0) at 3.10 eV. That puts (+2/+1) 0.84 eV and (+1/0) 0.03 eV below HSE06's conduction-band bottom.", "At a charge of +2, one S atom nearby moves 3.5 Å, into the empty site (so that the vacancy is then on that atom's site), and then has 1 Ti at 2.23 Å, 1 Sr at 3.14 Å and 1 Ba at 3.22 Å. At a charge of +1, with one unpaired electron and 91% of the atoms' spin on one Ti, one S atom nearby moves 3.5 Å, into the empty site (so that the vacancy is then on that atom's site), and then has 1 Ti at 2.29 Å, 1 Sr at 3.14 Å and 2 Ba at 3.16 to 3.26 Å.", "At a charge of +1, DD-RSH-CAM leaves a force of 1.1 eV/Å, net of any in the perfect cell, on an atom, so that state might gain up to some tenths of an eV by relaxing.", "These further numbers aren't settled. By DD-RSH-CAM's own states, at +2, +1 and 0, (+1/0) lies 0.21 eV inside the conduction band.", "At a charge of +2 and +1 the vacancy has moved from the site that is named to a neighbouring one, which may be of another kind. Only the nearest neighbours are listed, so longer bonds may be left out."]}, "run_times": {"this_property": ["Our DFT code, r²SCAN DFPT permittivity and Born charges with their ground state (14 atoms, 48 k-points, further k-points of its own for the field's response): 29 s on 16 vCPUs (AMD EPYC).", "Our DFT code, RPA@r²SCAN dielectric matrix at one q-point with its ground state (14 atoms, 2 k-points, 1,561 empty bands, 150 eV screening cutoff): 46 s on 16 vCPUs (AMD EPYC).", "Our DFT code, DD-RSH-CAM single point (14 atoms, 24 k-points): 2.0 min on 16 vCPUs (Intel Xeon).", "Our DFT code, DD-RSH-CAM's screened stand-in single point with band energies (14 atoms, 24 k-points, bands at 2 k-points): 2.1 min on 16 vCPUs (AMD EPYC).", "Our DFT code, r²SCAN single point, 2 runs (14 atoms): 10 s (24 k-points) and 26 s (96 k-points) on 4 vCPUs (AMD EPYC).", "Our DFT code, r²SCAN single point with band energies (14 atoms, 24 k-points, bands at 85 k-points): 18 s on 16 vCPUs (AMD EPYC).", "Our DFT code, r²SCAN single point with band energies, 2 runs (14 atoms, 24 k-points): 13 s (bands at 10 k-points) and 18 s (bands at 28 k-points) on 4 vCPUs (AMD EPYC).", "Our DFT code, HSE06 single point with band energies (14 atoms, 24 k-points, bands at 3 k-points): 99 s on 16 vCPUs (AMD EPYC).", "Our DFT code, r²SCAN single point with band energies (14 atoms, 72 k-points, bands at 4 k-points): 15 s on 4 vCPUs (AMD EPYC).", "Our DFT code, r²SCAN DFPT Γ-point phonons, permittivity and Born charges with their ground state (14 atoms, 48 k-points, further k-points of its own for the field's response): 55 s on 16 vCPUs (AMD EPYC).", "pydefect, finite-size charge corrections, 10 runs: 2 to 4 s each on 4 vCPUs, summing to 28 s.", "Its runs, timed or not, include those on the perfect crystal, and the semilocal search for the defect's structures."]}}